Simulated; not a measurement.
{"formula": "CrVSe3", "space_group": "P2_1/m", "property": "magnetic ordering temperature, exchange couplings and magnons", "method": {"name": "r²SCAN fit to collinear orders' energies, with a classical Monte Carlo", "program": "The DFT code and UppASD 6.0.2", "known_error": "On insulators in our tests, it came within a quarter of the measured ordering temperature for 8 of 17, and was mostly too high."}, "notes": ["The couplings are from the energies of collinear orders, with the relaxed crystal held. 25 runs were made, in cells of up to 20 atoms. The k-meshes have 48 to 96 points.", "The magnons are from linear spin-wave theory without anisotropy.", "The Curie–Weiss temperature is much rougher than an ordering temperature, and can have the wrong sign where couplings compete.", "A coupling's neighbours are the number of such pairs that an atom of its first site has, on average.", "For Cr, Mn, Fe and Ni, r²SCAN's couplings are about 1.2 to 2.2 times too strong (judging by Alaei et al., arXiv:2504.15764). Classical spins order too low, which partly hides that in the temperature.", "The remaining notes are on the crystal's structure and ground state.", "r²SCAN can choose the wrong magnetic order, or give one to a crystal that really has none."], "caution": "Some of these results are doubtful; see the notes after them.", "values": {"neel_temperature_K": null, "mean_field_temperature_K": 886, "curie_weiss_temperature_K": 381, "model_keeps_the_order": true, "magnon_bandwidth_meV": 394, "fastest_magnon_speed_km_per_s": 6.5, "slowest_magnon_speed_km_per_s": 1.5, "mean_spins_with_what_they_induce_μB": {"Cr": 3.0, "V": 2.0}, "chief_couplings": [{"pair": "V–V", "distance_Å": 3.16, "neighbours": 2, "spins": "parallel", "J_meV": 93.4}, {"pair": "V–V", "distance_Å": 3.65, "neighbours": 2, "spins": "parallel", "J_meV": 19.9}, {"pair": "Cr–V", "distance_Å": 3.18, "neighbours": 1, "spins": "opposed", "J_meV": -11.3}, {"pair": "Cr–V", "distance_Å": 4.74, "neighbours": 2, "spins": "opposed", "J_meV": 1.3}, {"pair": "Cr–V", "distance_Å": 4.79, "neighbours": 2, "spins": "parallel", "J_meV": 4.2}, {"pair": "Cr–V", "distance_Å": 4.85, "neighbours": 2, "spins": "opposed", "J_meV": 5.1}, {"pair": "Cr–V", "distance_Å": 5.99, "neighbours": 2, "spins": "opposed", "J_meV": -6.5}, {"pair": "Cr–Cr", "distance_Å": 3.56, "neighbours": 2, "spins": "parallel", "J_meV": 14.2}, {"pair": "Cr–Cr", "distance_Å": 3.65, "neighbours": 2, "spins": "parallel", "J_meV": 5.5}, {"pair": "Cr–Cr", "distance_Å": 3.84, "neighbours": 2, "spins": "opposed", "J_meV": 3.3}]}, "structure": {"cell": {"a": 6.422, "b": 3.653, "c": 8.931, "beta": 104.84}, "sites": [["Cr", "2e", 0.2342, 0.25, 0.4903], ["V", "2e", 0.3846, 0.25, 0.8588], ["Se", "2e", 0.5325, 0.25, 0.3399], ["Se", "2e", 0.7563, 0.25, 1.0027], ["Se", "2e", 0.9845, 0.25, 0.6647]], "relaxed_in": "r²SCAN", "starting_structure": "a calculated one from the Alexandria database"}, "ground_state": {"method": "r²SCAN", "program": "dft", "energy_above_hull_meV_per_atom": 17, "magnetic_order": "antiferromagnetic"}, "notes_on_the_results": {"notes": ["They are fitted to E = −Σ J e·e over pairs of unit vectors, so a positive J favours parallel spins. There are 16 couplings, out to 7.0 Å, which take in those of longer bonds. Of the couplings, 6 are too small to tell from none, and taken as none. The fit has no separate term for 3 bonds within that reach, the shortest at 6.06 Å, so their couplings are either missing or taken in by others. The model lacks a coupling between spins two steps apart along a row of neighbours, at 7.3 Å, which no order in a merely doubled cell can show. The fit misses the energies by 1.4 meV per spin, where those energies span 120 meV per spin. So large a misfit could hide weak couplings that matter, so the results are rough.", "All of one atom's couplings add up to: Cr +52.8, V +247 meV. In such a sum each counts as positive where it favours this order. In the model, parallel spins lie 8.4 meV per spin above this order, with the structure held.", "In the model this order is stable against every small turn, so no spiral, canting or other order lies lower. But the coupling that the model lacks, two steps along a row, can turn such an order into a spiral, and usually lowers the ordering temperature. So a spiral isn't ruled out for the crystal.", "In a classical Monte Carlo (UppASD) it orders at 223 K, against 886 K in mean field. Many other orders have almost the same energy, and the order in which the simulated sample began may only be frozen in, so the Monte Carlo's figure is an upper bound.", "With the same couplings, quantum spins that all had one S would have mean-field and Curie–Weiss temperatures (S + 1)/S times as large as these classical ones. But the model's moments differ in size, and if the real spins do too, no such factor holds.", "The remaining notes are on the crystal's structure and ground state.", "Without a U, the gap in r²SCAN of a compound with moments on an open d shell can be several times too narrow."]}, "run_times": {"this_property": ["r²SCAN single point, 21 runs (20 atoms, 48 k-points, spin-polarised): 9 to 65 s each on 16 vCPUs (AMD EPYC), summing to 8.7 min.", "r²SCAN single point, 4 runs (10 atoms, 96 k-points, spin-polarised): 21 to 40 s each on 4 vCPUs (AMD EPYC), summing to 2.1 min.", "UppASD, classical Heisenberg Monte Carlo temperature scan with the model's ground state and spin waves (8 spins and 56 couplings per cell, supercells of some thousands of spins): 25 s on 16 vCPUs (AMD EPYC).", "Together these used 2.6 vCPU-hours."]}}